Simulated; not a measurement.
{"formula": "Hf3ZrO8", "space_group": "P-1", "property": "doping limits", "method": {"name": "r²SCAN supercells of the charged native defects, at one k-point, corrected for their size, and set against HSE06's band edges", "program": "VASP 6.6.1, with our DFT code for the band edges and the permittivity, and pydefect 0.10.1 for the correction", "known_error": "Where two crystals' limits differed by 0.75 eV or more, the one with the lower value had reached the higher measured carrier density in 26 of 26 p-type pairs, mostly against three oxides, and 36 of 47 n-type ones, and in wide gaps the limits can be too hopeful by 0.7 eV or more."}, "notes": ["The limits are from vacancies of Hf, Zr and O; interstitial Hf, Zr and O; the antisites O on Hf, O on Zr, Hf on O and Zr on O. Of the sites of O, only three were calculated. Net charges are in brackets, with any spin. With its electrons paired, each is taken at its usual charges, or, if it has none, at growing charges of both signs, up to one that is too great for it, and beyond 4 only as far as its ions' full charges lead. Unpaired electrons are tried where one of those states has a level for them. A listed state needn't be the defect's stable one anywhere in the gap, and at a high charge may include carriers that the host traps beside it. The supercell has 96 atoms, and its images lie 10.6 Å apart. There, at one mean-value k-point, away from Γ, VASP relaxed 126 defect structures with PBEsol, and then, with r²SCAN, each defect's best at each charge that it held. A relaxation stops, often at its first step in the second functional, once it is predicted to gain under 4 meV more in the first or 8 meV in the second, and that gain is counted. One that runs out of steps may have up to 50 meV left. The size correction (after Kumagai and Oba) uses a static permittivity of 15 to 21 by axis.", "A limit is the Fermi level at which the first of these native defects costs nothing, and says nothing of whether a dopant dissolves or is shallow.", "The remaining notes are on the crystal's structure and ground state.", "The gap in r²SCAN is typically 20 to 30% too narrow, by our tests."], "caution": "Some of these results are doubtful; see the notes after them.", "values": {"host_band_gap_eV": 5.51, "p_type_limit_above_valence_band_eV": 0.94, "n_type_limit_below_conduction_band_eV": -0.11, "growth_for_these_limits": "the best for each doping", "are_only_lower_bounds": true}, "structure": {"cell": {"a": 5.124, "b": 5.304, "c": 10.385, "alpha": 89.94, "beta": 89.92, "gamma": 80.54}, "sites": [["Hf", "2i", 0.2232, 0.2082, 0.4791], ["Hf", "2i", 0.2236, 0.2084, 0.9794], ["Hf", "2i", 0.2244, 0.7089, 0.7712], ["Zr", "2i", 0.224, 0.7088, 0.2711], ["O", "2i", 0.0497, 0.9791, 0.1281], ["O", "2i", 0.0504, 0.4769, 0.1206], ["O", "2i", 0.0526, 0.9777, 0.6284], ["O", "2i", 0.0536, 0.4797, 0.6207], ["O", "2i", 0.4289, 0.3458, 0.8335], ["O", "2i", 0.4303, 0.342, 0.3333], ["O", "2i", 0.4306, 0.844, 0.4175], ["O", "2i", 0.4314, 0.8451, 0.9164]], "relaxed_in": "r²SCAN", "starting_structure": "an ordered model of a disordered alloy, made by putting other elements into a structure from the Materials Project or the Crystallography Open Database and relaxing it with the learned potential PET-OMat"}, "ground_state": {"method": "r²SCAN", "program": "our DFT code", "energy_above_hull_meV_per_atom": 0, "magnetic_order": "none"}, "notes_on_the_results": {"notes": ["Aligned by the mean electrostatic potential, HSE06's valence-band top lies 0.69 eV below r²SCAN's, and its conduction-band bottom 0.42 eV above r²SCAN's, whose gap is 4.40 eV with the supercell's settings. These values leave out spin–orbit coupling, which hardly changes the ground state's gap. HSE06 can make a gap this wide too narrow, and both limits too hopeful. In our tests the limits were up to 0.7 eV too hopeful in main-group oxides and nitrides, and the gaps fell shortest in salts, while those of titanates and a tantalate were about right. The chemical potentials are bounded by the crystal's competing phases, calculated in our DFT code with r²SCAN at 0 K, and by O₂ at 1000 K and 1 bar, with free energies from CODATA and the NIST-JANAF tables. Any lower form of its own formula is ignored.", "p-type limit: 0.94 eV, counted from the valence-band top into the gap. With the Fermi level there, the O vacancy (2+) costs nothing. This is in the growth that favours p-type doping most, with chemical potentials, counted from the elements at 0 K, of −9.21 eV for Hf, −9.03 eV for Zr and −1.10 eV for O, in equilibrium with O₂ gas at 1000 K and 1 bar, solid HfO₂ from the Materials Project and solid ZrO₂ from the Materials Project.", "In that growth, with the Fermi level at the valence-band top, the formation energies, in the order in which the donors would pin it, are −1.89 eV for the O vacancy (2+), −2.64 eV for Hf on O (6+), −1.55 eV for interstitial Hf (4+), −2.27 eV for Zr on O (6+), −1.22 eV for interstitial Zr (4+), 0.40 eV for Hf on O (5+, spin 1/2), 0.68 eV for Zr on O (5+, spin 1/2), 1.74 eV for interstitial Hf (3+, spin 1/2), 1.76 eV for interstitial Zr (3+, spin 1/2), 3.44 eV for Hf on O (4+), 3.61 eV for Zr on O (4+), 1.58 eV for the O vacancy (+, spin 1/2), 6.48 eV for Zr on O (3+, spin 1/2), 6.56 eV for Hf on O (3+, spin 1/2), 10.01 eV for Zr on O (2+), 10.48 eV for Hf on O (2+), 14.03 eV for Zr on O (+, spin 1/2) and 14.79 eV for Hf on O (+, spin 1/2). Around the O vacancy (2+), its 2 nearest Hf (at first 2.04 to 2.14 Å away) move about 0.2 Å outwards, and its nearest Zr (at first 2.06 Å away) moves about 0.25 Å outwards.", "n-type limit: −0.11 eV, counted from the conduction-band bottom into the gap, and so inside the band. Only with the Fermi level there would the Zr vacancy (4−) cost nothing. In a gap this wide, the error in that edge leaves it open whether n-type doping is hindered. This is in the growth that favours n-type doping most, with chemical potentials, counted from the elements at 0 K, of −0.57 eV for Hf, −0.39 eV for Zr and −5.42 eV for O, in equilibrium with solid HfO₂ from the Materials Project, solid ZrO₂ from the Materials Project and solid ZrO (structure by analogy). The limit depends on how stable solid ZrO really is, for which only a predicted structure was used.", "In that growth, with the Fermi level at the conduction-band bottom, the formation energies, in the order in which the acceptors would pin it, are 0.44 eV for the Zr vacancy (4−), 0.47 eV for the Hf vacancy (4−), 1.44 eV for O on Zr (6−), 1.65 eV for O on Hf (6−), 0.73 eV for interstitial O (2−), 4.69 eV for O on Zr (5−, spin 1/2), 4.87 eV for O on Hf (5−, spin 1/2), 4.11 eV for the Zr vacancy (3−, spin 1/2), 4.23 eV for the Hf vacancy (3−, spin 1/2), 6.78 eV for O on Hf (4−), 6.95 eV for O on Zr (4−), 5.28 eV for Zr on O (2−), 5.30 eV for Hf on O (2−), 9.97 eV for O on Zr (3−, spin 1/2), 10.26 eV for O on Hf (3−, spin 1/2), 4.22 eV for interstitial O (−, spin 1/2), 5.35 eV for Zr on O (−, spin 1/2), 5.73 eV for Hf on O (−, spin 1/2), 12.86 eV for O on Zr (2−), 12.93 eV for O on Hf (2−), 16.68 eV for O on Zr (−, spin 1/2) and 16.77 eV for O on Hf (−, spin 1/2). Around the Zr vacancy (4−), its 7 nearest O (at first 2.05 to 2.26 Å away) move about 0.2 Å outwards.", "O on Hf (2+), O on Hf (+), O on Zr (2+) and O on Zr (+) are left out, since each doesn't hold that charge here, and takes electrons from the valence band or from distant atoms. Hf on O (4−), Hf on O (3−), Zr on O (4−) and Zr on O (3−) are left out, since each doesn't hold that charge here, and gives electrons to the conduction band or to distant atoms. Whether a defect holds a charge was tested only in PBEsol or r²SCAN, so a state that is left out might be held with the Fermi level between r²SCAN's band edge and HSE06's. The n-type limit lies beyond r²SCAN's own band edge, so such a state could pin the Fermi level sooner.", "A self-trapped electron in the perfect crystal, which isn't counted here, costs nothing with the Fermi level 0.29 eV below the conduction-band bottom, so by this method it pins the Fermi level there first."]}, "run_times": {"this_property": ["Our DFT code, r²SCAN single point (24 atoms, 40 k-points): 18 s on 4 vCPUs (AMD EPYC).", "Our DFT code, HSE06 single point with band energies (24 atoms, 18 k-points, bands at 2 k-points): 1.8 min on 16 vCPUs (AMD EPYC).", "Our DFT code, r²SCAN single point with band energies (24 atoms, 72 k-points, bands at 4 k-points): 12 s on 16 vCPUs (AMD EPYC).", "Our DFT code, r²SCAN DFPT Γ-point phonons, permittivity and Born charges with their ground state (24 atoms, 40 k-points, further k-points of its own for the field's response): 94 s on 16 vCPUs (AMD EPYC).", "pydefect, finite-size charge corrections, 167 runs: 2 to 4 s each on 4 vCPUs, summing to 7.5 min.", "Its runs, timed or not, include those on the perfect crystal, and any on an element, but not those behind its hull of competing phases."]}}